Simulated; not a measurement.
{"conductor": "ScAl (CsCl type)", "fault": "antiphase boundary on (3 1 0), with the vector 1/2[1 -1 1]", "series": ["Planar faults in ScAl (CsCl type)", "The antiphase boundary on (3 1 0), with the vector 1/2[1 -1 1], in CsCl type conductors"], "method_of_the_energies": "Plane-wave PAW DFT in our DFT code, at 0 K, without vibrations or spin–orbit coupling. The periodic cell has 68 atoms, and two faults about 18 Å apart, which an inversion makes alike. r²SCAN relaxed its atoms (to 0.015 eV/Å, on a coarser mesh, and without the program's test for saddles) and its third vector. The energies are single points on a mesh of 332 k-points in the whole zone, in 2 layers along the normal, with a Gaussian smearing of 0.15 eV extrapolated to none, and with the search for lower electronic states on. Those in PBEsol and RPBE are on r²SCAN's structures, scaled evenly to each method's own bulk volume. The plane waves fade out smoothly around 450 eV in r²SCAN, 450 eV in PBEsol and 450 eV in RPBE. The fault's energy is the excess over the perfect crystal, on the same k-points in the plane, so that much of their error cancels.", "method_of_the_resistance": "Landauer transmission at zero bias between two semi-infinite perfect crystals, from plane-wave PAW DFT in our DFT code, in r²SCAN, PBEsol and LAK (the meta-GGA of Lebeda, Aschebrock and Kümmel), all on one structure. The junction's potential comes from a slab of 92 atoms, with about 15 Å or more of each crystal, k-points that span 38 Å or more, a Gaussian smearing of 0.1 eV and no search for lower electronic states. The program then solved that slab again with Fermi–Dirac occupations at 300 K, on k-points that it chose for an error of 2% in the resistance (280 inequivalent ones in r²SCAN, where the table of runs counts the first run's). Each crystal's potential comes from a bulk run of its own. The plane waves fade out smoothly around 330 eV in r²SCAN, 300 eV in PBEsol and 570 eV in LAK. The conductance per area, G, is averaged over the electrons' energies at 300 K, with the atoms at rest, and is summed over 943 inequivalent k-points in r²SCAN, which the program refined. With G₁ and G₂ the perfect crystals' ballistic conductances, the specific resistance is 1/G − (1/G₁ + 1/G₂)/2, a formula that takes the arriving electrons' directions to be randomised. 1 fΩ m² is 10⁻¹⁵ Ω m². The junction is one fault of the periodic cell, cut midway to the next on each side, and not relaxed again.", "structure_found_by": "The crystal above a plane was moved by the vector. r²SCAN relaxed that from a shaken start, in its smallest repeat. So it's the sharp fault, with no search for a wider or rebuilt one.", "tests": "For four faults in Cu, Ru and NiAl, a cell about 1.5 times as long, on finer meshes, changed the energy by under 1% and the resistance by under 3%. On 15 ordered grain boundaries in 11 conductors, 25 Å of each crystal in the slab changed the resistance by at most 0.5%. As a second code, SIESTA with TBtrans repeated 21 of our smaller general boundaries and faults in PBEsol, on the same structures and by the same formula. Of those, 9 had guests, and all were drawn at random. Our DFT code's whole resistance differed from SIESTA's by a median 0.9%, and by at most 19%.", "lab_check": "We found no usable measurement of the resistance of a boundary or fault in such a compound. On elemental metals' clean boundaries this method missed its lab check, as in earlier studies, since real polycrystals resisted up to several times as much. These energies haven't been compared with measurements.", "geometry": {"r²SCAN_lattice_constants_A": [3.37, 3.37, 3.37], "further_slide_as_it_relaxed_A": 0.0}, "doubts": ["Some of these results are doubtful; see the notes after them."], "energy_J_m2": {"r²SCAN": 0.708, "PBEsol": 0.711, "RPBE": 0.595}, "resistance": {"r²SCAN": {"specific_resistance_fOhm_m2": 2.73, "conductance_per_fOhm_m2": 0.1869, "perfect_crystal's_ballistic_conductance_per_fOhm_m2": 0.381, "percent_of_channels_reflected": 51.0, "program's_estimate_of_the_k_sum's_error_in_the_conductance_percent": 1.1}, "PBEsol": {"specific_resistance_fOhm_m2": 2.85, "conductance_per_fOhm_m2": 0.1822, "perfect_crystal's_ballistic_conductance_per_fOhm_m2": 0.379, "percent_of_channels_reflected": 51.9, "program's_estimate_of_the_k_sum's_error_in_the_conductance_percent": 1.2}, "LAK": {"specific_resistance_fOhm_m2": 2.67, "conductance_per_fOhm_m2": 0.1869, "perfect_crystal's_ballistic_conductance_per_fOhm_m2": 0.373, "percent_of_channels_reflected": 49.9, "program's_estimate_of_the_k_sum's_error_in_the_conductance_percent": 1.1}}, "its_range_across_methods_as_percent_of_their_mean": 6.5, "resistivity_that_one_such_fault_across_a_line_every_10_nm_would_add_uOhm_cm": {"r²SCAN": 27.3, "PBEsol": 28.5, "LAK": 26.7}, "copper_by_the_same_methods": {"of": "the mean of six asymmetric high-angle grain boundaries", "specific_resistance_fOhm_m2": {"r²SCAN": 0.185, "PBEsol": 0.184, "LAK": 0.19}, "this_one's_over_that": {"r²SCAN": 15, "PBEsol": 15, "LAK": 14}}, "the_fault": {"about": "In r²SCAN, against the perfect crystal with as many atoms. An atom is disturbed if its dozen or so nearest neighbours lie, as a root mean square, over 0.29 Å from their places on either side, where one of the wrong element counts as missing.", "repeat's_area_A2": 35.9, "excess_volume_A3_per_A2": 0.34, "disturbed_atoms_per_nm2": 33.4, "thickness_of_their_layer_A": 5.6, "change_in_pairs_within_3.14_A_per_nm2": {"Al–Al": 22.3, "Al–Sc": -33.4, "Sc–Sc": 0.0}, "shortest_distances_A": {"Al–Al": {"here": 2.75, "in_the_bulk": 3.37}, "Al–Sc": {"here": 2.86, "in_the_bulk": 2.92}, "Sc–Sc": {"here": 3.16, "in_the_bulk": 3.37}}, "roomiest_hole's_distance_to_its_atoms_A": {"here": 2.02, "in_the_bulk": 1.88}}, "structure": {"repeat_in_the_plane_A": [[3.3703, 0.0, 0.0], [0.0, 10.658, 0.0]], "lower_crystal": {"fills_the_heights_below_A": -0.533, "vectors_A": [[-3.3703, 0.0, 0.0], [0.0, -10.658, 0.0], [0.0, 3.1974, 1.0658]], "atoms_A": [["Sc", 0.0, 0.0, 0.0], ["Al", 1.685, -1.066, -2.132]]}, "atoms_between_A": [["Sc", 0.0, 0.0, 0.0], ["Al", 1.685, 5.329, 0.0], ["Al", 1.685, 8.489, 0.968], ["Sc", 0.0, 3.236, 1.15], ["Sc", 0.0, 6.402, 2.117], ["Al", 1.685, 1.067, 2.143], ["Sc", 0.0, 9.547, 3.127], ["Al", 1.685, 4.35, 3.313], ["Al", 1.685, 7.423, 4.269], ["Sc", 0.0, 2.164, 4.274], ["Al", 1.685, 10.62, 5.25], ["Sc", 0.0, 5.349, 5.506], ["Sc", 0.0, 8.483, 6.425], ["Al", 1.685, 3.08, 6.509], ["Sc", 0.0, 0.883, 7.497], ["Al", 1.686, 6.551, 7.813], ["Sc", 0.001, 4.355, 8.536], ["Al", 1.686, 9.441, 8.677], ["Al", 0.001, 7.571, 9.78], ["Sc", 1.686, 1.998, 9.921], ["Al", 0.001, 10.461, 10.643], ["Sc", 1.686, 5.47, 10.96], ["Al", 0.001, 3.273, 11.948], ["Sc", 1.686, 8.528, 12.032], ["Sc", 1.686, 1.004, 12.95], ["Al", 0.001, 6.391, 13.207], ["Sc", 1.686, 4.19, 14.182], ["Al", 0.001, 9.589, 14.188], ["Al", 0.001, 2.003, 15.143], ["Sc", 1.686, 7.464, 15.33], ["Al", 0.001, 5.286, 16.314], ["Sc", 1.686, 10.61, 16.34], ["Sc", 1.686, 3.118, 17.307], ["Al", 0.001, 8.523, 17.488], ["Sc", 1.686, 6.354, 18.456], ["Al", 0.001, 1.025, 18.456]], "upper_crystal": {"fills_the_heights_above_A": 18.989, "vectors_A": [[-3.3703, 0.0, 0.0], [0.0, -10.658, 0.0], [0.0, 3.1974, 1.0658]], "atoms_A": [["Sc", 1.686, 6.354, 18.456], ["Al", 3.372, 5.288, 16.325]]}}, "notes_on_the_results": {"doubts": ["Moments lower the cell by 0.01 eV in r²SCAN (with up to 0.3 μB). Not every method gains by them, so they may be a functional's error. The energy takes that state, unrelaxed, but the structure and the resistance are those of the higher state without spin.", "In LAK: the program didn't reach its target for the k-points."]}, "run_times": ["r²SCAN relaxation of the bulk, in our DFT code (2 atoms): 14 s on one H100.", "r²SCAN relaxation of the faulted cell, in our DFT code (68 atoms): 221 s on 16 vCPUs (Intel Xeon).", "r²SCAN single points of the grains' perfect crystals, in our DFT code, 2 runs (2 atoms): 13 to 99 s each on 16 vCPUs (Intel Xeon, Intel Xeon 6975P-C).", "r²SCAN single point of the bicrystal, in our DFT code (68 atoms): 6,370 s on 32 vCPUs (Intel Xeon).", "PBEsol relaxation of the bulk, in our DFT code (2 atoms): 8 s on 16 vCPUs (AMD EPYC 9755).", "PBEsol single point of the bicrystal, in our DFT code (68 atoms): 379 s on 32 vCPUs (Intel Xeon).", "PBEsol single points of the grains' perfect crystals, in our DFT code (2 atoms): 106 s on 16 vCPUs (Intel Xeon).", "RPBE relaxation of the bulk, in our DFT code (2 atoms): 6 s on 16 vCPUs (AMD EPYC).", "RPBE single point of the bicrystal, in our DFT code (68 atoms): 637 s on 32 vCPUs (AMD EPYC 9755).", "RPBE single points of the grains' perfect crystals, in our DFT code (2 atoms): 78 s on 16 vCPUs (Intel Xeon 6975P-C).", "r²SCAN transmission in our DFT code (92 atoms): 1,397 s on 32 vCPUs (AMD EPYC).", "PBEsol transmission in our DFT code (92 atoms): 2,005 s on 32 vCPUs (Intel Xeon).", "LAK transmission in our DFT code (92 atoms): 3,385 s on 32 vCPUs (Intel Xeon)."]}